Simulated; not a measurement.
{"formula": "YZrMn4Ge4", "space_group": "P4/mmm", "property": "Bader charges", "method": {"name": "r²SCAN, with Bader's analysis of the density", "program": "our DFT code", "known_error": "In our tests on over 100 crystals, our DFT code's and VASP's mean charges of an element differed by 0.01 e in the median, and by about 0.3 e at most, in perchlorates, where our DFT code's match a calculation with all the electrons."}, "notes": ["A Bader charge is not an oxidation state: in a salt it's usually smaller, and in an alloy it also counts how the atoms share the space.", "Our own script averages the atoms' charges, and gives any maximum of the density on a bond between two like atoms of a non-metal or metalloid to those atoms.", "Electrons between the atoms, as in an electride, count as an atom's unless the density has a maximum there.", "The remaining notes are on the crystal's structure and ground state.", "r²SCAN can give a metal moments that are too large, or that the real one lacks, and can choose the wrong order.", "r²SCAN's large moments on Mn made several metals' volumes over 5% too large in our tests."], "structure": {"cell": {"a": 3.956, "c": 11.007}, "sites": [["Y", "1a", 0, 0, 0], ["Zr", "1d", 0.5, 0.5, 0.5], ["Mn", "4i", 0, 0.5, 0.2549], ["Ge", "2g", 0, 0, 0.3903], ["Ge", "2h", 0.5, 0.5, 0.1161]], "relaxed_in": "r²SCAN", "starting_structure": "a calculated one, made by putting other elements into a structure from the Materials Project or the Crystallography Open Database and relaxing it with the learned potential PET-OMat"}, "values": {"mean_charges_e": {"Y": 1.69, "Zr": 1.52, "Mn": 0.4, "Ge": -1.2}, "mean_basin_volumes_Å3": {"Y": 15.7, "Zr": 16.4, "Mn": 13.5, "Ge": 21.5}}, "ground_state": {"method": "r²SCAN", "program": "our DFT code", "energy_above_hull_meV_per_atom": 58, "magnetic_order": "antiferromagnetic"}, "run_times": {"this_property": ["Our DFT code, r²SCAN single point with Bader charges (10 atoms, 648 k-points, spin-polarised): 36 s on 16 vCPUs (AMD EPYC)."]}}